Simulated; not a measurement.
{"formula": "C12H16N2O4", "space_group": "P2_1/c", "property": "electric field gradients and quadrupole couplings", "method": {"name": "r²SCAN+rVV10", "program": "dft", "known_error": "In our tests on 74 crystals, 83 quadrupole couplings of various elements lay typically 10% from the measured ones, and within 25% four times in five, though small ones can be far off."}, "notes": ["The gradients are for atoms at rest. Vzz is the tensor's principal value of largest size. A coupling is the size of eQVzz/h, for the isotope's tabulated quadrupole moment Q (Stone, IAEA, INDC(NDS)-0833, 2021). A site's number counts its element's sites in the structure's order.", "Our tests had no ²H, and no ¹⁴N in a molecule. Where water or a CH₃, NH₃ or NH₄ group turns, a measured coupling is an average, and can be far smaller.", "The remaining notes are on the crystal's structure and ground state.", "In a crystal of molecules, the gap in r²SCAN+rVV10 was typically 35 to 45% narrower than by G₀W₀ in our tests."], "caution": "Some of these results are doubtful; see the notes after them.", "values": {"sites": {"C1": {"Vzz_1e21_V_per_m2": 3.3, "asymmetry": 0.1}, "C2": {"Vzz_1e21_V_per_m2": 3.23, "asymmetry": 0.11}, "C3": {"Vzz_1e21_V_per_m2": 2.54, "asymmetry": 0.54}, "C4": {"Vzz_1e21_V_per_m2": 3.66, "asymmetry": 0.28}, "C5": {"Vzz_1e21_V_per_m2": 3.26, "asymmetry": 0.39}, "C6": {"Vzz_1e21_V_per_m2": 3.14, "asymmetry": 0.2}, "H1": {"Vzz_1e21_V_per_m2": 2.86, "asymmetry": 0.04, "isotope": "2H", "quadrupole_coupling_size_MHz": 0.198, "highest_NQR_line_MHz": 0.15}, "H2": {"Vzz_1e21_V_per_m2": 2.57, "asymmetry": 0.08, "isotope": "2H", "quadrupole_coupling_size_MHz": 0.178, "highest_NQR_line_MHz": 0.137}, "H3": {"Vzz_1e21_V_per_m2": 2.76, "asymmetry": 0.08, "isotope": "2H", "quadrupole_coupling_size_MHz": 0.19, "highest_NQR_line_MHz": 0.147}, "H4": {"Vzz_1e21_V_per_m2": 2.68, "asymmetry": 0.07, "isotope": "2H", "quadrupole_coupling_size_MHz": 0.185, "highest_NQR_line_MHz": 0.142}, "H5": {"Vzz_1e21_V_per_m2": 2.6, "asymmetry": 0.06, "isotope": "2H", "quadrupole_coupling_size_MHz": 0.18, "highest_NQR_line_MHz": 0.137}, "H6": {"Vzz_1e21_V_per_m2": 3.32, "asymmetry": 0.16, "isotope": "2H", "quadrupole_coupling_size_MHz": 0.23, "highest_NQR_line_MHz": 0.182}, "H7": {"Vzz_1e21_V_per_m2": 3.03, "asymmetry": 0.21, "isotope": "2H", "quadrupole_coupling_size_MHz": 0.209, "highest_NQR_line_MHz": 0.168}, "H8": {"Vzz_1e21_V_per_m2": 2.68, "asymmetry": 0.07, "isotope": "2H", "quadrupole_coupling_size_MHz": 0.185, "highest_NQR_line_MHz": 0.142}, "O1": {"Vzz_1e21_V_per_m2": -14.1, "asymmetry": 0.51, "isotope": "17O", "quadrupole_coupling_size_MHz": 8.75, "highest_NQR_line_MHz": 2.51}, "O2": {"Vzz_1e21_V_per_m2": -16.1, "asymmetry": 0.95, "isotope": "17O", "quadrupole_coupling_size_MHz": 9.99, "highest_NQR_line_MHz": 2.66}, "N": {"Vzz_1e21_V_per_m2": -6.71, "asymmetry": 0.35, "Vzz_axis": "at 90° to the line to its nearest atom, an H", "isotope": "14N", "quadrupole_coupling_size_MHz": 3.32, "highest_NQR_line_MHz": 2.78}}}, "structure": {"cell": {"a": 4.933, "b": 13.404, "c": 8.59, "beta": 100.14}, "sites": [["C", "4e", 0.0326, 0.0996, 0.0419], ["C", "4e", 0.1103, 0.537, 0.3729], ["C", "4e", 0.1443, 0.0635, 0.9143], ["C", "4e", 0.2791, 0.6211, 0.9826], ["C", "4e", 0.2907, 0.1365, 0.8275], ["C", "4e", 0.3873, 0.6713, 0.8479], ["H", "4e", 0.0613, 0.1774, 0.0746], ["H", "4e", 0.1303, 0.6712, 0.024], ["H", "4e", 0.1943, 0.5672, 0.2744], ["H", "4e", 0.1728, 0.5517, 0.9428], ["H", "4e", 0.2153, 0.7012, 0.7624], ["H", "4e", 0.4093, 0.1573, 0.355], ["H", "4e", 0.4769, 0.0278, 0.7124], ["H", "4e", 0.4817, 0.2341, 0.6063], ["O", "4e", 0.2574, 0.2275, 0.8474], ["O", "4e", 0.4954, 0.5951, 0.1089], ["N", "4e", 0.4533, 0.1024, 0.7307]], "relaxed_in": "r²SCAN+rVV10", "starting_structure": "a measured one from the Crystallography Open Database"}, "ground_state": {"method": "r²SCAN+rVV10", "program": "dft", "energy_above_hull_meV_per_atom": 152, "magnetic_order": "none"}, "notes_on_the_results": {"notes": ["By Löwdin's projections, N's p orbital along the axis of Vzz holds 1.58 electrons, and the two across it 1.24 each on average. These counts move charge from anions to cations, so they compare only between sites with like neighbours, and to about 0.03 electron. In our tests such counts followed large changes of a gradient, but not always those of about 10%.", "Where the asymmetry is near 1, Vzz's sign and axis say little.", "The remaining notes are on the crystal's structure and ground state.", "Its volume ends 5% smaller than in the measured structure from which it began. The calculation leaves out thermal and zero-point expansion."]}, "run_times": {"this_property": ["r²SCAN+rVV10 single point with electric field gradients (68 atoms, 80 k-points): 29 s on 16 vCPUs (Intel Xeon).", "r²SCAN+rVV10 single point (68 atoms, 80 k-points): 43 s on 16 vCPUs (Intel Xeon).", "Together these used 19 vCPU-minutes."]}}